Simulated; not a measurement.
{"formula": "Cr", "space_group": "Im-3m", "property": "sound speeds, the Debye temperature, and rough estimates of the thermal conductivity", "method": {"name": "Christoffel's equation for sound, starting from the crystal as relaxed in OFR2", "program": "VASP 6.6.1", "run_in": "OFR2", "by_quantity": ["Debye temperature, longitudinal speed of sound, transverse speed of sound: OFR2, from the elastic constants"], "in_general": "The elastic constants, from strained cells in the ground state's own method, give the speeds and the Debye temperature. Cahill's model gives the conductivity of a glass, and Slack's formula a rough one for the crystal, with no scattering calculated and the anharmonicity guessed from Poisson's ratio. In our test on 51 measured crystals, with r²SCAN's elastic constants, Slack's was typically off by a factor of 2.6, either way. The ground state's own program gives the stresses. Our own scripts fit the elastic constants to them, and apply the published formulas."}, "structure": {"cell": {"a": 2.863}, "sites": [["Cr", "2a", 0, 0, 0]], "relaxed_in": "OFR2", "starting_structure": "a measured one from the Crystallography Open Database"}, "values": {"longitudinal_sound_speed_of_a_polycrystal_in_km/s": 6.78, "shear_sound_speed_of_a_polycrystal_in_km/s": 4.31, "Debye_mean_of_the_sound_speeds_in_km/s": 4.69, "highest_sound_speed_in_any_direction_in_km/s": 7.5, "lowest_sound_speed_in_any_direction_in_km/s": 3.83, "acoustic_impedance_of_a_polycrystal_in_MRayl": 49.9, "Debye_temperature_from_the_elastic_constants_in_K": 615, "least_lattice_thermal_conductivity_at_300_K_by_Cahill's_model_in_W/(m_K)": 1.33, "lattice_thermal_conductivity_at_300_K_by_Slack's_formula_in_W/(m_K)": null}, "notes_on_the_results": {"notes": ["Sound, from the elastic constants by VASP's OFR2: in a polycrystal 6.78 km/s lengthwise and 4.31 in shear, from a bulk modulus of 156 GPa, a shear modulus of 137 GPa and a density of 7.36 g/cm³. Its acoustic impedance is 49.9 MRayl.", "The three waves' speeds in km/s are 7.50, 3.83 and 3.83 along a. Over all directions they range from 3.83 to 7.50.", "Debye temperature: 615 K, from a mean speed of 4.69 km/s, which is over the single crystal's directions and weights the slowest waves most.", "Cahill's model gives 1.33 W/(m K) at 300 K for the conductivity that its lattice would have as a glass, which is roughly the least that it could have.", "In OFR2 it is a metal, whose electrons carry and scatter heat, so Slack's estimate is left out."]}, "run_times": {"this_calculation": ["The learned potential PET-OMat, finite-difference Hessian to precondition DFT's relaxation, 3 runs (2 atoms): 1 s each on 4 vCPUs (AMD EPYC), summing to 3 s.", "VASP, OFR2 relaxation in a fixed cell for the elastic constants, 2 runs (2 atoms, 28×28×28 k-mesh, spin-polarised, 1 step): 11 to 44 min each on 32 vCPUs (Intel Xeon).", "VASP, OFR2 relaxation in a fixed cell for the elastic constants (2 atoms, 28×28×28 k-mesh, spin-polarised, 1 step): 3.0 min on 16 vCPUs (AMD EPYC).", "Together these used 30 vCPU-hours."]}}